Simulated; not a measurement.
{"formula": "Sc3WB7", "space_group": "Cmcm", "property": "orbital make-up of the electronic states", "method": {"name": "r²SCAN, with Löwdin's projections of the states", "program": "our DFT code", "known_error": "In our tests on 61 crystals, our DFT code and VASP agreed within 0.05 eV on a centre and 1 point on a share nine times in ten, but another choice of orbitals often changes a share by 10 to 60% of itself, and typically moves a centre by 0.1 eV, or by 0.3 for an early metal's d and 0.7 for a metal's p."}, "notes": ["Our DFT code projects the states on free atoms' orbitals, made orthogonal by Löwdin's method, and our own script averages over energy, so counts and shares are approximate.", "A shell's centre is the mean energy of the middle 80% of its filled states, over all its element's atoms, and its marks are the means around their 10% and 90% points. Its count includes its share of the bonds, so a formally empty shell has one too.", "Energies are from the Fermi level, and states are counted down to −17 eV. A shell may have gaps between its marks, so its centre is a mean and needn't be a level. Weight in a distant band can pull a mark far out, and the centre too.", "Densities of states are of both spins, and are converged to about 5%, except beside narrow peaks and in dips. Those at the Fermi level are averaged over about 0.1 eV, so beside a steep edge they take in its tail.", "The rest of the states lies in shells that aren't named, such as most elements' outer s, or in no orbital, as between the atoms. Most metals' empty p shells aren't projected on, so their neighbours' counts and shares take in part of that weight.", "The d shell of Sc is wide enough to take in part of the neighbours' states, so its weight in the filled states and at the Fermi level can be too high.", "These states are calculated without spin–orbit coupling, which would split W 5d."], "values": {"filled_shells": {"Sc 3d": {"electrons_per_atom": 1.8, "centre_eV": -2.7, "lower_mark_eV": -7.8, "upper_mark_eV": -0.5}, "W 5d": {"electrons_per_atom": 4.8, "centre_eV": -4.01, "lower_mark_eV": -9.1, "upper_mark_eV": -1.2}, "B 2p": {"electrons_per_atom": 2.6, "centre_eV": -4.27, "lower_mark_eV": -9.0, "upper_mark_eV": -1.6}}, "states_at_the_fermi_level_per_eV_per_atom": 0.11, "mean_states_per_eV_per_atom_in_ranges_from_the_fermi_level": {"−1.5 to 0 eV": 0.25, "−0.3 to 0 eV": 0.13, "0 to 0.3 eV": 0.19, "0 to 1.5 eV": 0.24}, "shares_at_the_fermi_level_percent": {"Sc 3d": 47, "B 2p": 27, "W 5d": 21, "the rest": 6}, "states_at_the_fermi_level_per_eV_per_atom_of_its_element": {"Sc 3d": 0.19, "W 5d": 0.26, "B 2p": 0.047}}, "structure": {"cell": {"a": 3.309, "b": 15.102, "c": 9.167}, "sites": [["Sc", "4c", 0, 0.2457, 0.25], ["Sc", "8f", 0, 0.1077, 0.5566], ["W", "4c", 0, 0.051, 0.25], ["B", "4c", 0, 0.4438, 0.25], ["B", "8f", 0, 0.2714, 0.5329], ["B", "8f", 0, 0.3638, 0.6467], ["B", "8f", 0, 0.484, 0.59]], "relaxed_in": "r²SCAN", "starting_structure": "a calculated one from the Alexandria database"}, "ground_state": {"method": "r²SCAN", "program": "our DFT code", "energy_above_hull_meV_per_atom": 62, "magnetic_order": "none"}, "notes_on_the_results": {"notes": ["Within 1.5 eV of the Fermi level the density of states, per eV and atom and averaged over about 0.1 eV, is highest (0.39) at +1.30 eV. Within 1.5 eV of the Fermi level it is lowest (0.091) at −0.05 eV."]}, "run_times": {"this_property": ["Our DFT code, r²SCAN single point with density of states (22 atoms, 484 k-points, 2,800-point k-mesh for the density of states): 41 s on 16 vCPUs (AMD EPYC)."]}}